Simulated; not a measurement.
{"formula": "TlHgCl3", "space_group": "Pnma", "property": "relaxed structure and ground state", "method": {"name": "optB86b-vdW", "program": "VASP 6.6.1", "in_general": "The crystal is relaxed with density functional theory in VASP, a plane-wave PAW code, using optB86b-vdW, a nonlocal van der Waals functional, with spin. DFT starts from a learned potential's guess (PET-MAD or PET-OMat) where that lies near the starting structure, and from the starting structure too where the guess goes far. A few collinear magnetic orders are tried wherever a moment survives, and the relaxation keeps the starting symmetry unless such an order lowers it. All this is at 0 K, for perfectly ordered crystals, without zero-point energy, spin–orbit coupling or a Hubbard U. VASP gives the energies, forces and stresses, and our own optimiser moves the atoms and the cell, with the stress corrected for the finite cutoff.", "caveats": ["Spin–orbit coupling, which is left out, may narrow this gap. In our tests on 202 insulators with thallium, pooled over methods from PBE and r²SCAN to hybrids and G₀W₀, it took 0.15 eV off the gap in the median, and up to 1.0."]}, "values": {"volume_Å3_per_atom": 27.41, "density_g_per_cm3": 6.2, "formation_energy_eV_per_atom": -0.937, "band_gap_eV": 2.42, "least_direct_gap_eV": 2.42, "magnetic_order": "none"}, "structure": {"cell": {"a": 9.024, "b": 4.314, "c": 14.083}, "sites": [["Tl", "4c", 0.0571, 0.25, 0.1687], ["Hg", "4c", 0.3278, 0.25, 0.9498], ["Cl", "4c", 0.2226, 0.25, 0.7905], ["Cl", "4c", 0.3448, 0.25, 0.5138], ["Cl", "4c", 0.4567, 0.25, 0.1044]], "relaxed_in": "optB86b-vdW", "starting_structure": "a calculated one from the Materials Project", "before_relaxation": {"space_group": "Pnma", "cell": {"a": 9.248, "b": 4.37, "c": 14.073}, "sites": [["Tl", "4c", 0.048, 0.25, 0.1662], ["Hg", "4c", 0.3273, 0.25, 0.9534], ["Cl", "4c", 0.2277, 0.25, 0.7953], ["Cl", "4c", 0.3445, 0.25, 0.5162], ["Cl", "4c", 0.4571, 0.25, 0.1034]]}}, "notes_on_the_results": {"notes": ["Relaxed TlHgCl₃: space group Pnma, 20 atoms in the primitive cell, 27.41 Å³ per atom, 6.20 g/cm³", "Neighbours: Tl has 9 Cl at 3.19 to 3.72 Å. Hg has 6 Cl (2 at 2.44 to 2.47 and 4 at 2.81 to 3.00 Å, the nearest two 175° apart). Cl1 has 1 Hg at 2.44 Å and 4 Tl (2 at 3.37 and 2 at 3.40 Å). Cl2 has 2 Hg at 2.81 Å (100° apart) and 3 Tl (2 at 3.19 and 1 at 3.20 Å). Cl3 has 3 Hg (1 at 2.47 and 2 at 3.00 Å) and 2 Tl at 3.32 and 3.72 Å. The shortest Tl–Hg distance is 3.93 Å.", "Formation energy: −0.937 eV per atom, from hcp Tl (space group P6_3/mmc), β-Hg (space group I4/mmm; optB86b-vdW puts this form 20 meV per atom lower than α-Hg) and Cl₂ molecules.", "Magnetism: no moments survive from a start with parallel spins.", "Band gap (optB86b-vdW): 2.42 eV, direct, at the zone-boundary point k = (0, 0, 0.5). Spin–orbit coupling, which is left out, may narrow this gap. In our tests on 202 insulators with thallium, pooled over methods from PBE and r²SCAN to hybrids and G₀W₀, it took 0.15 eV off the gap in the median, and up to 1.0. Here k is in the reciprocal axes of the conventional cell."]}, "run_times": {"this_calculation": ["VASP, optB86b-vdW single point (20 atoms, 12 k-points, spin-polarised, light settings): 92 s on 32 vCPUs (AMD EPYC).", "The learned potential PET-OMat, finite-difference Hessian to precondition DFT's relaxation, 2 runs (20 atoms): 12 to 13 s each on 4 vCPUs (AMD EPYC).", "VASP, optB86b-vdW relaxation, 2 runs (20 atoms): 5.7 min (12 k-points, 4 steps) and 8.0 min (48 k-points, 3 steps) on 32 vCPUs (AMD EPYC).", "VASP, optB86b-vdW single point with band energies (20 atoms, 16 k-points, bands at 86 k-points): 7.6 min on 32 vCPUs (AMD EPYC).", "Together these used 12 vCPU-hours."]}}